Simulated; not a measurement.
{"formula": "CsGa3", "space_group": "I-4m2", "property": "refractive index and optical absorption", "method": {"name": "r²SCAN by independent particles, moved to HSE06's gap, without excitons, local fields, phonons or spin–orbit coupling", "program": "dft", "known_error": "In our tests on 54 crystals with direct gaps over 1.2 eV, it missed the refractive index measured below the gap by 3% on average, while Abbe numbers were about a quarter too high, and absorption near the edge was often only half the measured."}, "notes": ["Coordinates of k are in the reciprocal axes of the conventional cell."], "caution": "The crystal's structure or ground state is in some doubt; see the notes after the results.", "structure": {"cell": {"a": 6.396, "c": 15.265}, "sites": [["Cs", "2a", 0, 0, 0], ["Cs", "4f", 0, 0.5, 0.1274], ["Ga", "2b", 0, 0, 0.5], ["Ga", "8i", 0.2091, 0, 0.2253], ["Ga", "8i", 0.3077, 0, 0.389]], "relaxed_in": "r²SCAN", "starting_structure": "a calculated one from the Materials Project"}, "values": {"refractive_index_at_long_wavelengths": 5.1, "electronic_permittivity": 26.0, "refractive_index_at_589_nm": 4.43, "refractive_index_at_589_nm_by_polarisation": {"across c": 3.85, "along c": 5.45}, "birefringence_at_long_wavelengths": 0.709, "birefringence_at_589_nm": 1.609, "abbe_number": null, "onset_of_direct_absorption_at_1_per_μm_eV": 0.73, "onset_above_band_gap_eV": 0.26, "onset_of_direct_absorption_at_10_per_μm_eV": 0.92, "direct_absorption_at_589_nm_per_μm": 55, "efficiency_of_an_ideal_solar_cell_0.5_μm_thick_by_direct_absorption_percent": 11.3}, "ground_state": {"method": "r²SCAN", "program": "dft", "energy_above_hull_meV_per_atom": 0, "magnetic_order": "none"}, "notes_on_the_results": {"notes": ["Every transition is moved up by 0.18 eV, which makes the least direct gap 0.72 eV, as in HSE06. The band gap in HSE06 is 0.47 eV, and without phonons nothing is absorbed between the two.", "The transition across r²SCAN's least direct gap, at a point near k = (0.38, 0.38, 1), is allowed: its Kane energy 2|p|²/m is 2.44 eV, as a mean over polarisations (3.7 across c and 0.00 along c). Another strong transition lies only 0.12 eV higher, and isn't counted.", "Some polarisation reaches 1 per μm at 0.72 eV, and at 0.84 eV all of them do, a spread of 0.12 eV. By axis, it is first reached at 0.72 eV across c and 0.84 eV along c.", "Up to 8 eV, the mean ε₂, smoothed, has peaks of 28 at 1.1 eV and 30 at 2.4 eV.", "Light of 589 nm lies above the direct gap, so the index there is the real part of a complex one, which we haven't tested and which can change fast with the wavelength. The mean index doesn't rise from 656 nm to 486, where it is 4.92 and 3.90, so it has no Abbe number.", "Sunlight (AM1.5G) offers 66.8 mA/cm² above the band gap of 0.47 eV, of which a film 500 nm thick on a mirror, with no reflection at its front, absorbs 58.8 by direct transitions. With only the radiative loss of a perfect absorber with that gap, a film's efficiency would be 11.3%.", "The onsets share the error of HSE06's gap. In our tests on 27 semiconductors to which it gave under 1 eV, HSE06 missed the measured gap by 0.2 eV on average.", "The remaining notes are on the crystal's structure and ground state.", "In r²SCAN, a gap as narrow as this crystal's is often half the real one, or less."]}, "run_times": {"this_property": ["HSE06 single point with band energies (12 atoms, 75 k-points, bands at 9 k-points): 80 s on 16 vCPUs (AMD EPYC).", "r²SCAN single point with independent-particle optics, 2 runs (12 atoms, 147 k-points): 32 s (1 k-point for the optics, 19 empty bands) and 7.0 min (57 empty bands) on 4 vCPUs (AMD EPYC).", "Together these used 51 vCPU-minutes."]}}